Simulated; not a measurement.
{"material": "amorphous P₀.₇Ge₀.₃O₁.₄₃N₀.₆₁ on GaN", "family": "amorphous insulators on GaN and silicon carbide", "design": {"channel": "GaN", "host": "P", "guest": "Ge", "share": 0.3, "nitrogen": 0.3}, "what": "one periodic stack of amorphous P₀.₇Ge₀.₃O₁.₄₃N₀.₆₁ and GaN(0001), with two interfaces", "formula": "Ga120Ge12H18N146O64P28", "method": "Quenched from the melt with the learned potential PET-MAD, and partly relaxed in r²SCAN with the channel's inner planes held. The barriers use this stack's line-up, HSE06 edges for the channel, and dielectric-dependent PBE0 edges for the vibrating glass. The channel is two mirrored halves, whose backs are capped with hydrogen and face each other across a gap.", "check_against_measurements": {"summary": "Barriers for holes were compared with 18 photoemission values from three groups, mostly of simple oxides on GaN. A change of insulator within one group's values was 0.63 eV off, against 1.03 eV for predicting no change, but among the metal oxides alone it was hardly better than predicting no change. Barriers for electrons failed the same check (1.6 eV off, no better than no change), and oxynitrides, the interface's own dipole and the other properties are unchecked.", "properties": {"barrier for holes": {"bar": "missed, with an error in a change of 0.63 eV, where 0.5 was allowed and predicting no change gives 1.03", "least_change_taken_as_resolved": "0.65 eV"}}, "failed": {"barrier for electrons": "an error in a change of 1.63 eV, against a bar of 0.50 and 1.60 for predicting no change"}}, "known_limit": "Against 12 measured cases on GaN and SiC, ten of this method's conduction edges were within about 0.8 eV, as often high as low. MgO's was about 3 eV too low, and that of an oxide of Al and Ti 1.5 eV too high. So a change in the barrier for electrons between insulators was no better than predicting none.", "caveats": ["By our own rule, a cell is partly crystallised if its cations' strongest Bragg peak is over half a perfect crystal's. Glassy ones have 0.15 to 0.4 of it, and some lie between.", "The hybrid's gaps of these glasses can miss those of real films by about 2 eV either way. Silica's is 9.9 eV against a measured 8.9 (Afanas'ev and Stesmans, 2000), and MgO's barriers on GaN are 2.3 eV for holes and 0.1 for electrons, against a measured 1.2 and 2.8 (Supardan and colleagues, 2019)."], "quench_ps": 13.8, "partly_crystallised": false, "strongest_bragg_peak_of_the_cations": 0.236, "barriers_ev": {"electrons": 2.366, "holes": 1.128}, "r2scan_gap_at_one_k_point_ev": 0.566, "largest_force_left_ev_angstrom": 0.15, "structure_from_learned_potential": {"lattice_angstrom": [[9.567, 5.524, 0.0], [-9.567, 5.524, 0.0], [0.0, 0.0, 52.013]], "sites_fractional": [["Ga", 0.9985, 0.5016, 0.541], ["Ga", 0.1684, 0.8326, 0.5426], ["Ga", 0.998, 0.9988, 0.5347], ["Ga", 0.1604, 0.3312, 0.5365], ["Ga", 0.3328, 0.6643, 0.5387], ["Ga", 0.3272, 0.1699, 0.5412], ["Ga", 0.4998, 0.4992, 0.539], ["Ga", 0.6641, 0.8316, 0.537], ["Ga", 0.4978, 0.0, 0.5422], ["Ga", 0.6652, 0.3318, 0.5394], ["Ga", 0.8327, 0.671, 0.5384], ["Ga", 0.8301, 0.1692, 0.5393], ["N", 0.1652, 0.6669, 0.5281], ["N", 0.3308, 0.0026, 0.5301], ["N", 0.1657, 0.1672, 0.5251], ["N", 0.3314, 0.4962, 0.5265], ["N", 0.4973, 0.835, 0.5272], ["N", 0.4971, 0.3293, 0.5276], ["N", 0.665, 0.6646, 0.526], ["N", 0.8301, 0.0019, 0.5267], ["N", 0.6627, 0.1648, 0.5264], ["N", 0.8321, 0.5022, 0.5283], ["N", 0.003, 0.8319, 0.526], ["N", 0.9953, 0.3367, 0.5268], ["Ga", 0.166, 0.6671, 0.4902], ["Ga", 0.333, 0.0003, 0.4911], ["Ga", 0.168, 0.1672, 0.4884], ["Ga", 0.3337, 0.4998, 0.4892], ["Ga", 0.4992, 0.8345, 0.4896], ["Ga", 0.4994, 0.332, 0.4899], ["Ga", 0.6666, 0.6658, 0.4889], ["Ga", 0.8324, 0.0008, 0.4889], ["Ga", 0.6655, 0.166, 0.4897], ["Ga", 0.8333, 0.4999, 0.4901], ["Ga", 0.0012, 0.8322, 0.489], ["Ga", 0.9986, 0.3341, 0.4893], ["N", 0.0, 0.5, 0.4772], ["N", 0.1667, 0.8333, 0.4772], ["N", 0.0, 0.0, 0.4772], ["N", 0.1667, 0.3333, 0.4772], ["N", 0.3333, 0.6667, 0.4772], ["N", 0.3333, 0.1667, 0.4772], ["N", 0.5, 0.5, 0.4772], ["N", 0.6667, 0.8333, 0.4772], ["N", 0.5, 0.0, 0.4772], ["N", 0.6667, 0.3333, 0.4772], ["N", 0.8333, 0.6667, 0.4772], ["N", 0.8333, 0.1667, 0.4772], ["Ga", 0.0, 0.5, 0.4396], ["Ga", 0.1667, 0.8333, 0.4396], ["Ga", 0.0, 0.0, 0.4396], ["Ga", 0.1667, 0.3333, 0.4396], ["Ga", 0.3333, 0.6667, 0.4396], ["Ga", 0.3333, 0.1667, 0.4396], ["Ga", 0.5, 0.5, 0.4396], ["Ga", 0.6667, 0.8333, 0.4396], ["Ga", 0.5, 0.0, 0.4396], ["Ga", 0.6667, 0.3333, 0.4396], ["Ga", 0.8333, 0.6667, 0.4396], ["Ga", 0.8333, 0.1667, 0.4396], ["N", 0.1667, 0.6667, 0.4273], ["N", 0.3333, 1.0, 0.4273], ["N", 0.1667, 0.1667, 0.4273], ["N", 0.3333, 0.5, 0.4273], ["N", 0.5, 0.8333, 0.4273], ["N", 0.5, 0.3333, 0.4273], ["N", 0.6667, 0.6667, 0.4273], ["N", 0.8333, 1.0, 0.4273], ["N", 0.6667, 0.1667, 0.4273], ["N", 0.8333, 0.5, 0.4273], ["N", 0.0, 0.8333, 0.4273], ["N", 1.0, 0.3333, 0.4273], ["Ga", 0.1667, 0.6667, 0.3896], ["Ga", 0.3333, 1.0, 0.3896], ["Ga", 0.1667, 0.1667, 0.3896], ["Ga", 0.3333, 0.5, 0.3896], ["Ga", 0.5, 0.8333, 0.3896], ["Ga", 0.5, 0.3333, 0.3896], ["Ga", 0.6667, 0.6667, 0.3896], ["Ga", 0.8333, 1.0, 0.3896], ["Ga", 0.6667, 0.1667, 0.3896], ["Ga", 0.8333, 0.5, 0.3896], ["Ga", 0.0, 0.8333, 0.3896], ["Ga", 1.0, 0.3333, 0.3896], ["N", 0.0, 0.5, 0.3773], ["N", 0.1667, 0.8333, 0.3773], ["N", 0.0, 0.0, 0.3773], ["N", 0.1667, 0.3333, 0.3773], ["N", 0.3333, 0.6667, 0.3773], ["N", 0.3333, 0.1667, 0.3773], ["N", 0.5, 0.5, 0.3773], ["N", 0.6667, 0.8333, 0.3773], ["N", 0.5, 0.0, 0.3773], ["N", 0.6667, 0.3333, 0.3773], ["N", 0.8333, 0.6667, 0.3773], ["N", 0.8333, 0.1667, 0.3773], ["Ga", 0.0, 0.5, 0.3397], ["Ga", 0.1667, 0.8333, 0.3397], ["Ga", 0.0, 0.0, 0.3397], ["Ga", 0.1667, 0.3333, 0.3397], ["Ga", 0.3333, 0.6667, 0.3397], ["Ga", 0.3333, 0.1667, 0.3397], ["Ga", 0.5, 0.5, 0.3397], ["Ga", 0.6667, 0.8333, 0.3397], ["Ga", 0.5, 0.0, 0.3397], ["Ga", 0.6667, 0.3333, 0.3397], ["Ga", 0.8333, 0.6667, 0.3397], ["Ga", 0.8333, 0.1667, 0.3397], ["N", 0.1667, 0.6667, 0.3274], ["N", 0.3333, 1.0, 0.3274], ["N", 0.1667, 0.1667, 0.3274], ["N", 0.3333, 0.5, 0.3274], ["N", 0.5, 0.8333, 0.3274], ["N", 0.5, 0.3333, 0.3274], ["N", 0.6667, 0.6667, 0.3274], ["N", 0.8333, 1.0, 0.3274], ["N", 0.6667, 0.1667, 0.3274], ["N", 0.8333, 0.5, 0.3274], ["N", 0.0, 0.8333, 0.3274], ["N", 1.0, 0.3333, 0.3274], ["H", 0.3333, 1.0, 0.3078], ["H", 0.1667, 0.1667, 0.3078], ["H", 0.3333, 0.5, 0.3078], ["H", 0.5, 0.8333, 0.3078], ["H", 0.6667, 0.6667, 0.3078], ["H", 0.6667, 0.1667, 0.3078], ["H", 0.8333, 0.5, 0.3078], ["H", 0.0, 0.8333, 0.3078], ["H", 1.0, 0.3333, 0.3078], ["Ga", 0.0016, 0.5058, 0.9984], ["Ga", 0.1716, 0.8364, 0.0031], ["Ga", 0.0071, 0.9953, 0.0007], ["Ga", 0.1701, 0.3315, 0.9988], ["Ga", 0.3346, 0.6667, 0.0013], ["Ga", 0.337, 0.1672, 0.0013], ["Ga", 0.4979, 0.4965, 0.0007], ["Ga", 0.6688, 0.827, 0.9972], ["Ga", 0.5033, 0.0035, 0.9989], ["Ga", 0.665, 0.3292, 0.0019], ["Ga", 0.8339, 0.6627, 0.0008], ["Ga", 0.8421, 0.1603, 0.9987], ["N", 0.1684, 0.6663, 0.0125], ["N", 0.3403, 0.0019, 0.0141], ["N", 0.1693, 0.1674, 0.0131], ["N", 0.3301, 0.4971, 0.0129], ["N", 0.5049, 0.8359, 0.0111], ["N", 0.4996, 0.334, 0.0137], ["N", 0.6671, 0.6624, 0.0123], ["N", 0.8346, 0.9914, 0.0116], ["N", 0.6764, 0.1647, 0.0116], ["N", 0.8336, 0.4959, 0.0124], ["N", 0.9991, 0.8282, 0.0136], ["N", 0.0026, 0.3361, 0.0099], ["Ga", 0.1668, 0.6661, 0.0501], ["Ga", 0.3352, 0.0009, 0.0506], ["Ga", 0.1674, 0.1673, 0.0501], ["Ga", 0.3325, 0.4989, 0.0501], ["Ga", 0.5016, 0.8347, 0.0491], ["Ga", 0.4995, 0.3337, 0.0505], ["Ga", 0.6667, 0.6665, 0.0496], ["Ga", 0.8328, 0.998, 0.0493], ["Ga", 0.6681, 0.1657, 0.0495], ["Ga", 0.8337, 0.4996, 0.0499], ["Ga", 0.9994, 0.833, 0.0506], ["Ga", 0.0004, 0.3339, 0.0488], ["N", 0.0, 0.5, 0.0622], ["N", 0.1667, 0.8333, 0.0622], ["N", 0.0, 0.0, 0.0622], ["N", 0.1667, 0.3333, 0.0622], ["N", 0.3333, 0.6667, 0.0622], ["N", 0.3333, 0.1667, 0.0622], ["N", 0.5, 0.5, 0.0622], ["N", 0.6667, 0.8333, 0.0622], ["N", 0.5, 0.0, 0.0622], ["N", 0.6667, 0.3333, 0.0622], ["N", 0.8333, 0.6667, 0.0622], ["N", 0.8333, 0.1667, 0.0622], ["Ga", 0.0, 0.5, 0.0999], ["Ga", 0.1667, 0.8333, 0.0999], ["Ga", 0.0, 0.0, 0.0999], ["Ga", 0.1667, 0.3333, 0.0999], ["Ga", 0.3333, 0.6667, 0.0999], ["Ga", 0.3333, 0.1667, 0.0999], ["Ga", 0.5, 0.5, 0.0999], ["Ga", 0.6667, 0.8333, 0.0999], ["Ga", 0.5, 0.0, 0.0999], ["Ga", 0.6667, 0.3333, 0.0999], ["Ga", 0.8333, 0.6667, 0.0999], ["Ga", 0.8333, 0.1667, 0.0999], ["N", 0.1667, 0.6667, 0.1122], ["N", 0.3333, 1.0, 0.1122], ["N", 0.1667, 0.1667, 0.1122], ["N", 0.3333, 0.5, 0.1122], ["N", 0.5, 0.8333, 0.1122], ["N", 0.5, 0.3333, 0.1122], ["N", 0.6667, 0.6667, 0.1122], ["N", 0.8333, 1.0, 0.1122], ["N", 0.6667, 0.1667, 0.1122], ["N", 0.8333, 0.5, 0.1122], ["N", 0.0, 0.8333, 0.1122], ["N", 1.0, 0.3333, 0.1122], ["Ga", 0.1667, 0.6667, 0.1498], ["Ga", 0.3333, 1.0, 0.1498], ["Ga", 0.1667, 0.1667, 0.1498], ["Ga", 0.3333, 0.5, 0.1498], ["Ga", 0.5, 0.8333, 0.1498], ["Ga", 0.5, 0.3333, 0.1498], ["Ga", 0.6667, 0.6667, 0.1498], ["Ga", 0.8333, 1.0, 0.1498], ["Ga", 0.6667, 0.1667, 0.1498], ["Ga", 0.8333, 0.5, 0.1498], ["Ga", 0.0, 0.8333, 0.1498], ["Ga", 1.0, 0.3333, 0.1498], ["N", 0.0, 0.5, 0.1621], ["N", 0.1667, 0.8333, 0.1621], ["N", 0.0, 0.0, 0.1621], ["N", 0.1667, 0.3333, 0.1621], ["N", 0.3333, 0.6667, 0.1621], ["N", 0.3333, 0.1667, 0.1621], ["N", 0.5, 0.5, 0.1621], ["N", 0.6667, 0.8333, 0.1621], ["N", 0.5, 0.0, 0.1621], ["N", 0.6667, 0.3333, 0.1621], ["N", 0.8333, 0.6667, 0.1621], ["N", 0.8333, 0.1667, 0.1621], ["Ga", 0.0, 0.5, 0.1997], ["Ga", 0.1667, 0.8333, 0.1997], ["Ga", 0.0, 0.0, 0.1997], ["Ga", 0.1667, 0.3333, 0.1997], ["Ga", 0.3333, 0.6667, 0.1997], ["Ga", 0.3333, 0.1667, 0.1997], ["Ga", 0.5, 0.5, 0.1997], ["Ga", 0.6667, 0.8333, 0.1997], ["Ga", 0.5, 0.0, 0.1997], ["Ga", 0.6667, 0.3333, 0.1997], ["Ga", 0.8333, 0.6667, 0.1997], ["Ga", 0.8333, 0.1667, 0.1997], ["N", 0.1667, 0.6667, 0.212], ["N", 0.3333, 1.0, 0.212], ["N", 0.1667, 0.1667, 0.212], ["N", 0.3333, 0.5, 0.212], ["N", 0.5, 0.8333, 0.212], ["N", 0.5, 0.3333, 0.212], ["N", 0.6667, 0.6667, 0.212], ["N", 0.8333, 1.0, 0.212], ["N", 0.6667, 0.1667, 0.212], ["N", 0.8333, 0.5, 0.212], ["N", 0.0, 0.8333, 0.212], ["N", 1.0, 0.3333, 0.212], ["H", 0.3333, 1.0, 0.2316], ["H", 0.1667, 0.1667, 0.2316], ["H", 0.3333, 0.5, 0.2316], ["H", 0.5, 0.8333, 0.2316], ["H", 0.6667, 0.6667, 0.2316], ["H", 0.6667, 0.1667, 0.2316], ["H", 0.8333, 0.5, 0.2316], ["H", 0.0, 0.8333, 0.2316], ["H", 1.0, 0.3333, 0.2316], ["O", 0.8442, 0.6548, 0.9654], ["O", 0.3121, 0.4156, 0.6145], ["N", 0.9727, 0.5296, 0.7909], ["O", 0.0984, 0.2707, 0.5704], ["O", 0.4863, 0.0449, 0.6828], ["O", 0.983, 0.6255, 0.6267], ["Ge", 0.9717, 0.6451, 0.7105], ["O", 0.425, 0.7883, 0.7052], ["N", 0.1638, 0.7602, 0.7063], ["O", 0.4545, 0.5014, 0.9661], ["P", 0.4334, 0.2588, 0.7223], ["N", 0.7622, 0.4038, 0.7589], ["N", 0.2418, 0.6645, 0.6145], ["O", 0.504, 0.3172, 0.616], ["O", 0.2455, 0.0249, 0.6899], ["O", 0.1744, 0.8741, 0.9691], ["N", 0.2849, 0.199, 0.578], ["O", 0.9161, 0.1248, 0.7546], ["O", 0.0142, 0.5671, 0.9642], ["Ge", 0.9182, 0.9963, 0.6218], ["N", 0.2107, 0.9874, 0.9255], ["N", 0.0056, 0.9345, 0.8411], ["O", 0.523, 0.4877, 0.5734], ["O", 0.9959, 0.3686, 0.621], ["P", 0.9226, 0.6055, 0.9474], ["O", 0.3222, 0.4537, 0.7486], ["N", 0.735, 0.0399, 0.6923], ["Ge", 0.6845, 0.4509, 0.9075], ["O", 0.1422, 0.6187, 0.6588], ["P", 0.0633, 0.9443, 0.8131], ["O", 0.1614, 0.3277, 0.6556], ["Ge", 0.2206, 0.9579, 0.7209], ["O", 0.7574, 0.945, 0.6068], ["N", 0.7811, 0.9192, 0.915], ["P", 0.0455, 0.4385, 0.7881], ["O", 0.1431, 0.8479, 0.6503], ["O", 0.966, 0.8685, 0.6133], ["N", 0.0092, 0.9125, 0.8941], ["O", 0.2597, 0.6411, 0.7383], ["O", 0.8896, 0.1231, 0.9647], ["P", 0.5028, 0.1793, 0.9536], ["O", 0.164, 0.7993, 0.889], ["O", 0.5871, 0.2894, 0.6587], ["N", 0.3827, 0.8402, 0.6543], ["O", 0.8496, 0.662, 0.7719], ["O", 0.3331, 0.8263, 0.5723], ["P", 0.1236, 0.1592, 0.5825], ["N", 0.0533, 0.3917, 0.7543], ["Ge", 0.532, 0.9151, 0.6786], ["P", 0.9877, 0.8539, 0.5838], ["Ge", 0.9856, 0.2726, 0.6492], ["N", 0.3435, 0.1471, 0.9649], ["O", 0.6884, 0.1927, 0.6152], ["Ge", 0.7515, 0.3517, 0.6399], ["O", 0.5247, 0.2101, 0.9258], ["N", 0.87, 0.2981, 0.6705], ["P", 0.3145, 0.4278, 0.6452], ["N", 0.5721, 0.2584, 0.7249], ["P", 0.7906, 0.9557, 0.6737], ["O", 0.3473, 0.6571, 0.9658], ["P", 0.0292, 0.1465, 0.9538], ["P", 0.9534, 0.252, 0.7368], ["P", 0.2968, 0.6796, 0.6454], ["Ge", 0.6782, 0.753, 0.9281], ["P", 0.6356, 0.7926, 0.5999], ["O", 0.8097, 0.4775, 0.7094], ["N", 0.6267, 0.7691, 0.9625], ["Ge", 0.4118, 0.3646, 0.5943], ["O", 0.0071, 0.7292, 0.9285], ["P", 0.733, 0.356, 0.7301], ["O", 0.515, 0.0522, 0.9643], ["P", 0.0505, 0.6915, 0.6529], ["P", 0.4686, 0.64, 0.9555], ["P", 0.0726, 0.02, 0.8666], ["P", 0.4569, 0.2739, 0.6449], ["P", 0.2003, 0.0072, 0.9546], ["O", 0.9423, 0.646, 0.6743], ["N", 0.9326, 0.7849, 0.7276], ["O", 0.1148, 0.8397, 0.5781], ["N", 0.8074, 0.2555, 0.7249], ["O", 0.4056, 0.3564, 0.7089], ["O", 0.6393, 0.8567, 0.6619], ["O", 0.6344, 0.6826, 0.6156], ["O", 0.8583, 0.8814, 0.6843], ["N", 0.0135, 0.0205, 0.7942], ["O", 0.5498, 0.0598, 0.5763], ["O", 0.3368, 0.609, 0.5734], ["Ge", 0.9669, 0.9962, 0.762], ["O", 0.4813, 0.6486, 0.9259], ["O", 0.2149, 0.5476, 0.7829], ["O", 0.025, 0.1328, 0.9236], ["N", 0.0361, 0.9075, 0.7345], ["O", 0.0175, 0.3254, 0.8057], ["O", 0.0112, 0.528, 0.5762], ["O", 0.7938, 0.8442, 0.7585], ["O", 0.3402, 0.9055, 0.7369], ["O", 0.3114, 0.1321, 0.7362], ["O", 0.0028, 0.6125, 0.7443], ["O", 0.6363, 0.7881, 0.5709], ["P", 0.7872, 0.7102, 0.7484], ["O", 0.3491, 0.1128, 0.6431], ["P", 0.112, 0.8561, 0.9084], ["O", 0.6854, 0.3216, 0.5749], ["P", 0.2992, 0.7702, 0.721], ["N", 0.0607, 0.0245, 0.9645], ["O", 0.1509, 0.8851, 0.8059], ["O", 0.7075, 0.6212, 0.9179], ["O", 0.812, 0.1836, 0.5747], ["N", 0.0127, 0.0031, 0.5714], ["P", 0.896, 0.5441, 0.7669], ["Ge", 0.3228, 0.9739, 0.6645], ["Ge", 0.0541, 0.5342, 0.6075], ["O", 0.6622, 0.6009, 0.7363], ["O", 0.4961, 0.8059, 0.6052], ["O", 0.0764, 0.1483, 0.6112], ["N", 0.3565, 0.5843, 0.6529], ["O", 0.2197, 0.1264, 0.8684], ["N", 0.4064, 0.3703, 0.6567], ["N", 0.9011, 0.0722, 0.651], ["P", 0.3529, 0.7304, 0.5901], ["O", 0.1447, 0.2922, 0.9626], ["N", 0.9945, 0.2303, 0.7086], ["P", 0.847, 0.2071, 0.6964], ["O", 0.6131, 0.3116, 0.9684], ["P", 0.9294, 0.998, 0.9041], ["P", 0.227, 0.5038, 0.7544], ["P", 0.6841, 0.1894, 0.5857], ["O", 0.8547, 0.7308, 0.5732], ["O", 0.9628, 0.0763, 0.8775], ["O", 0.8259, 0.4766, 0.9316]]}, "structure_after_r2scan": {"lattice_angstrom": [[9.567, 5.524, 0.0], [-9.567, 5.524, 0.0], [0.0, 0.0, 52.013]], "sites_fractional": [["Ga", 0.0008, 0.5012, 0.5412], ["Ga", 0.1685, 0.8322, 0.5423], ["Ga", 0.9993, 0.9986, 0.5352], ["Ga", 0.161, 0.3304, 0.5369], ["Ga", 0.3342, 0.6646, 0.5392], ["Ga", 0.3289, 0.1704, 0.5413], ["Ga", 0.5005, 0.499, 0.5391], ["Ga", 0.6653, 0.8316, 0.537], ["Ga", 0.4991, 0.0003, 0.542], ["Ga", 0.6669, 0.3322, 0.5393], ["Ga", 0.8337, 0.671, 0.5386], ["Ga", 0.8309, 0.1684, 0.5391], ["N", 0.1668, 0.667, 0.5282], ["N", 0.3317, 0.0022, 0.53], ["N", 0.1669, 0.167, 0.5252], ["N", 0.3318, 0.4959, 0.5267], ["N", 0.4986, 0.8349, 0.5273], ["N", 0.4986, 0.3294, 0.5275], ["N", 0.666, 0.6646, 0.5261], ["N", 0.8316, 0.0016, 0.5267], ["N", 0.664, 0.1651, 0.5263], ["N", 0.8345, 0.5027, 0.5285], ["N", 0.0035, 0.832, 0.5259], ["N", 0.9965, 0.3359, 0.5269], ["Ga", 0.1663, 0.667, 0.4903], ["Ga", 0.3331, 0.0004, 0.491], ["Ga", 0.1681, 0.1672, 0.4885], ["Ga", 0.3336, 0.4997, 0.4893], ["Ga", 0.4994, 0.8344, 0.4897], ["Ga", 0.4995, 0.332, 0.4899], ["Ga", 0.6667, 0.6658, 0.489], ["Ga", 0.8327, 0.0009, 0.489], ["Ga", 0.6657, 0.166, 0.4895], ["Ga", 0.8338, 0.5002, 0.4901], ["Ga", 0.0011, 0.8323, 0.4891], ["Ga", 0.9989, 0.3341, 0.4894], ["N", 0.0, 0.5, 0.4772], ["N", 0.1667, 0.8333, 0.4772], ["N", 0.0, 0.0, 0.4772], ["N", 0.1667, 0.3333, 0.4772], ["N", 0.3333, 0.6667, 0.4772], ["N", 0.3333, 0.1667, 0.4772], ["N", 0.5, 0.5, 0.4772], ["N", 0.6667, 0.8333, 0.4772], ["N", 0.5, 0.0, 0.4772], ["N", 0.6667, 0.3333, 0.4772], ["N", 0.8333, 0.6667, 0.4772], ["N", 0.8333, 0.1667, 0.4772], ["Ga", 0.0, 0.5, 0.4396], ["Ga", 0.1667, 0.8333, 0.4396], ["Ga", 0.0, 0.0, 0.4396], ["Ga", 0.1667, 0.3333, 0.4396], ["Ga", 0.3333, 0.6667, 0.4396], ["Ga", 0.3333, 0.1667, 0.4396], ["Ga", 0.5, 0.5, 0.4396], ["Ga", 0.6667, 0.8333, 0.4396], ["Ga", 0.5, 0.0, 0.4396], ["Ga", 0.6667, 0.3333, 0.4396], ["Ga", 0.8333, 0.6667, 0.4396], ["Ga", 0.8333, 0.1667, 0.4396], ["N", 0.1667, 0.6667, 0.4273], ["N", 0.3333, 1.0, 0.4273], ["N", 0.1667, 0.1667, 0.4273], ["N", 0.3333, 0.5, 0.4273], ["N", 0.5, 0.8333, 0.4273], ["N", 0.5, 0.3333, 0.4273], ["N", 0.6667, 0.6667, 0.4273], ["N", 0.8333, 1.0, 0.4273], ["N", 0.6667, 0.1667, 0.4273], ["N", 0.8333, 0.5, 0.4273], ["N", 0.0, 0.8333, 0.4273], ["N", 1.0, 0.3333, 0.4273], ["Ga", 0.1667, 0.6667, 0.3896], ["Ga", 0.3333, 1.0, 0.3896], ["Ga", 0.1667, 0.1667, 0.3896], ["Ga", 0.3333, 0.5, 0.3896], ["Ga", 0.5, 0.8333, 0.3896], ["Ga", 0.5, 0.3333, 0.3896], ["Ga", 0.6667, 0.6667, 0.3896], ["Ga", 0.8333, 1.0, 0.3896], ["Ga", 0.6667, 0.1667, 0.3896], ["Ga", 0.8333, 0.5, 0.3896], ["Ga", 0.0, 0.8333, 0.3896], ["Ga", 1.0, 0.3333, 0.3896], ["N", 0.0, 0.5, 0.3773], ["N", 0.1667, 0.8333, 0.3773], ["N", 0.0, 0.0, 0.3773], ["N", 0.1667, 0.3333, 0.3773], ["N", 0.3333, 0.6667, 0.3773], ["N", 0.3333, 0.1667, 0.3773], ["N", 0.5, 0.5, 0.3773], ["N", 0.6667, 0.8333, 0.3773], ["N", 0.5, 0.0, 0.3773], ["N", 0.6667, 0.3333, 0.3773], ["N", 0.8333, 0.6667, 0.3773], ["N", 0.8333, 0.1667, 0.3773], ["Ga", 0.0, 0.5, 0.3397], ["Ga", 0.1667, 0.8333, 0.3397], ["Ga", 0.0, 0.0, 0.3397], ["Ga", 0.1667, 0.3333, 0.3397], ["Ga", 0.3333, 0.6667, 0.3397], ["Ga", 0.3333, 0.1667, 0.3397], ["Ga", 0.5, 0.5, 0.3397], ["Ga", 0.6667, 0.8333, 0.3397], ["Ga", 0.5, 0.0, 0.3397], ["Ga", 0.6667, 0.3333, 0.3397], ["Ga", 0.8333, 0.6667, 0.3397], ["Ga", 0.8333, 0.1667, 0.3397], ["N", 0.1667, 0.6667, 0.3274], ["N", 0.3333, 1.0, 0.3274], ["N", 0.1667, 0.1667, 0.3274], ["N", 0.3333, 0.5, 0.3274], ["N", 0.5, 0.8333, 0.3274], ["N", 0.5, 0.3333, 0.3274], ["N", 0.6667, 0.6667, 0.3274], ["N", 0.8333, 1.0, 0.3274], ["N", 0.6667, 0.1667, 0.3274], ["N", 0.8333, 0.5, 0.3274], ["N", 0.0, 0.8333, 0.3274], ["N", 1.0, 0.3333, 0.3274], ["H", 0.3333, 1.0, 0.3078], ["H", 0.1667, 0.1667, 0.3078], ["H", 0.3333, 0.5, 0.3078], ["H", 0.5, 0.8333, 0.3078], ["H", 0.6667, 0.6667, 0.3078], ["H", 0.6667, 0.1667, 0.3078], ["H", 0.8333, 0.5, 0.3078], ["H", 0.0, 0.8333, 0.3078], ["H", 1.0, 0.3333, 0.3078], ["Ga", 0.0, 0.509, 0.9981], ["Ga", 0.1703, 0.8398, 0.0025], ["Ga", 0.0051, 0.9982, 0.0004], ["Ga", 0.1687, 0.3341, 0.9992], ["Ga", 0.333, 0.6681, 0.0013], ["Ga", 0.3359, 0.1694, 0.001], ["Ga", 0.4975, 0.4989, 0.0004], ["Ga", 0.6666, 0.8301, 0.9977], ["Ga", 0.5016, 0.0044, 0.9991], ["Ga", 0.6633, 0.3305, 0.0013], ["Ga", 0.8328, 0.666, 0.0007], ["Ga", 0.8401, 0.1638, 0.9991], ["N", 0.167, 0.6692, 0.012], ["N", 0.3388, 0.0039, 0.014], ["N", 0.1684, 0.1695, 0.013], ["N", 0.33, 0.4989, 0.0129], ["N", 0.5026, 0.8372, 0.0115], ["N", 0.4989, 0.336, 0.0134], ["N", 0.6661, 0.6649, 0.0123], ["N", 0.834, 0.9947, 0.0116], ["N", 0.6745, 0.1667, 0.0117], ["N", 0.8318, 0.498, 0.0121], ["N", 0.9983, 0.8315, 0.0134], ["N", 0.0018, 0.3396, 0.0101], ["Ga", 0.1665, 0.6665, 0.0499], ["Ga", 0.3349, 0.001, 0.0505], ["Ga", 0.1673, 0.1674, 0.05], ["Ga", 0.3325, 0.499, 0.05], ["Ga", 0.5012, 0.8348, 0.0493], ["Ga", 0.4993, 0.3339, 0.0503], ["Ga", 0.6665, 0.6666, 0.0496], ["Ga", 0.8328, 0.9984, 0.0494], ["Ga", 0.6678, 0.1661, 0.0495], ["Ga", 0.8333, 0.4997, 0.0497], ["Ga", 0.9993, 0.8334, 0.0504], ["Ga", 0.0003, 0.3345, 0.0489], ["N", 0.0, 0.5, 0.0622], ["N", 0.1667, 0.8333, 0.0622], ["N", 0.0, 0.0, 0.0622], ["N", 0.1667, 0.3333, 0.0622], ["N", 0.3333, 0.6667, 0.0622], ["N", 0.3333, 0.1667, 0.0622], ["N", 0.5, 0.5, 0.0622], ["N", 0.6667, 0.8333, 0.0622], ["N", 0.5, 0.0, 0.0622], ["N", 0.6667, 0.3333, 0.0622], ["N", 0.8333, 0.6667, 0.0622], ["N", 0.8333, 0.1667, 0.0622], ["Ga", 0.0, 0.5, 0.0999], ["Ga", 0.1667, 0.8333, 0.0999], ["Ga", 0.0, 0.0, 0.0999], ["Ga", 0.1667, 0.3333, 0.0999], ["Ga", 0.3333, 0.6667, 0.0999], ["Ga", 0.3333, 0.1667, 0.0999], ["Ga", 0.5, 0.5, 0.0999], ["Ga", 0.6667, 0.8333, 0.0999], ["Ga", 0.5, 0.0, 0.0999], ["Ga", 0.6667, 0.3333, 0.0999], ["Ga", 0.8333, 0.6667, 0.0999], ["Ga", 0.8333, 0.1667, 0.0999], ["N", 0.1667, 0.6667, 0.1122], ["N", 0.3333, 1.0, 0.1122], ["N", 0.1667, 0.1667, 0.1122], ["N", 0.3333, 0.5, 0.1122], ["N", 0.5, 0.8333, 0.1122], ["N", 0.5, 0.3333, 0.1122], ["N", 0.6667, 0.6667, 0.1122], ["N", 0.8333, 1.0, 0.1122], ["N", 0.6667, 0.1667, 0.1122], ["N", 0.8333, 0.5, 0.1122], ["N", 0.0, 0.8333, 0.1122], ["N", 1.0, 0.3333, 0.1122], ["Ga", 0.1667, 0.6667, 0.1498], ["Ga", 0.3333, 1.0, 0.1498], ["Ga", 0.1667, 0.1667, 0.1498], ["Ga", 0.3333, 0.5, 0.1498], ["Ga", 0.5, 0.8333, 0.1498], ["Ga", 0.5, 0.3333, 0.1498], ["Ga", 0.6667, 0.6667, 0.1498], ["Ga", 0.8333, 1.0, 0.1498], ["Ga", 0.6667, 0.1667, 0.1498], ["Ga", 0.8333, 0.5, 0.1498], ["Ga", 0.0, 0.8333, 0.1498], ["Ga", 1.0, 0.3333, 0.1498], ["N", 0.0, 0.5, 0.1621], ["N", 0.1667, 0.8333, 0.1621], ["N", 0.0, 0.0, 0.1621], ["N", 0.1667, 0.3333, 0.1621], ["N", 0.3333, 0.6667, 0.1621], ["N", 0.3333, 0.1667, 0.1621], ["N", 0.5, 0.5, 0.1621], ["N", 0.6667, 0.8333, 0.1621], ["N", 0.5, 0.0, 0.1621], ["N", 0.6667, 0.3333, 0.1621], ["N", 0.8333, 0.6667, 0.1621], ["N", 0.8333, 0.1667, 0.1621], ["Ga", 0.0, 0.5, 0.1997], ["Ga", 0.1667, 0.8333, 0.1997], ["Ga", 0.0, 0.0, 0.1997], ["Ga", 0.1667, 0.3333, 0.1997], ["Ga", 0.3333, 0.6667, 0.1997], ["Ga", 0.3333, 0.1667, 0.1997], ["Ga", 0.5, 0.5, 0.1997], ["Ga", 0.6667, 0.8333, 0.1997], ["Ga", 0.5, 0.0, 0.1997], ["Ga", 0.6667, 0.3333, 0.1997], ["Ga", 0.8333, 0.6667, 0.1997], ["Ga", 0.8333, 0.1667, 0.1997], ["N", 0.1667, 0.6667, 0.212], ["N", 0.3333, 1.0, 0.212], ["N", 0.1667, 0.1667, 0.212], ["N", 0.3333, 0.5, 0.212], ["N", 0.5, 0.8333, 0.212], ["N", 0.5, 0.3333, 0.212], ["N", 0.6667, 0.6667, 0.212], ["N", 0.8333, 1.0, 0.212], ["N", 0.6667, 0.1667, 0.212], ["N", 0.8333, 0.5, 0.212], ["N", 0.0, 0.8333, 0.212], ["N", 1.0, 0.3333, 0.212], ["H", 0.3333, 1.0, 0.2316], ["H", 0.1667, 0.1667, 0.2316], ["H", 0.3333, 0.5, 0.2316], ["H", 0.5, 0.8333, 0.2316], ["H", 0.6667, 0.6667, 0.2316], ["H", 0.6667, 0.1667, 0.2316], ["H", 0.8333, 0.5, 0.2316], ["H", 0.0, 0.8333, 0.2316], ["H", 1.0, 0.3333, 0.2316], ["O", 0.8428, 0.6648, 0.9652], ["O", 0.3185, 0.4118, 0.6157], ["N", 0.9542, 0.5567, 0.7907], ["O", 0.1012, 0.2684, 0.5708], ["O", 0.4972, 0.0437, 0.6826], ["O", 0.9949, 0.624, 0.6257], ["Ge", 0.9906, 0.6641, 0.7083], ["O", 0.4377, 0.7948, 0.7081], ["N", 0.1806, 0.7659, 0.7054], ["O", 0.4603, 0.5077, 0.9656], ["P", 0.4434, 0.2964, 0.7202], ["N", 0.7585, 0.4353, 0.7552], ["N", 0.2541, 0.6583, 0.6151], ["O", 0.5182, 0.3249, 0.6158], ["O", 0.2543, 0.0278, 0.6858], ["O", 0.167, 0.879, 0.9687], ["N", 0.2902, 0.2012, 0.5781], ["O", 0.8869, 0.1579, 0.76], ["O", 0.0069, 0.5695, 0.9635], ["Ge", 0.9257, 0.995, 0.623], ["N", 0.2052, 0.9939, 0.9251], ["N", 0.9847, 0.9307, 0.8431], ["O", 0.5269, 0.4872, 0.5733], ["O", 0.0062, 0.3632, 0.6215], ["P", 0.9188, 0.6138, 0.9471], ["O", 0.3134, 0.4711, 0.7557], ["N", 0.7492, 0.0516, 0.6937], ["Ge", 0.6736, 0.4741, 0.9092], ["O", 0.1517, 0.6187, 0.6587], ["P", 0.0341, 0.9497, 0.8149], ["O", 0.1693, 0.3218, 0.6568], ["Ge", 0.2462, 0.983, 0.7178], ["O", 0.7654, 0.9468, 0.608], ["N", 0.7674, 0.9402, 0.9151], ["P", 0.0278, 0.4658, 0.7905], ["O", 0.1671, 0.8508, 0.6463], ["O", 0.971, 0.8657, 0.6138], ["N", 0.9963, 0.9254, 0.8954], ["O", 0.2711, 0.6693, 0.7432], ["O", 0.8861, 0.1322, 0.9649], ["P", 0.499, 0.1749, 0.9533], ["O", 0.1469, 0.8148, 0.8865], ["O", 0.6019, 0.293, 0.6581], ["N", 0.3973, 0.8346, 0.6553], ["O", 0.8448, 0.6934, 0.7688], ["O", 0.3369, 0.8214, 0.573], ["P", 0.1281, 0.1583, 0.583], ["N", 0.047, 0.42, 0.7565], ["Ge", 0.5411, 0.9116, 0.6805], ["P", 0.9918, 0.8523, 0.5842], ["Ge", 0.9947, 0.2712, 0.6505], ["N", 0.3411, 0.1498, 0.9646], ["O", 0.6914, 0.1937, 0.6149], ["Ge", 0.7633, 0.3541, 0.639], ["O", 0.5174, 0.1977, 0.9254], ["N", 0.89, 0.3081, 0.672], ["P", 0.3215, 0.4202, 0.6464], ["N", 0.5812, 0.294, 0.7184], ["P", 0.8055, 0.9644, 0.6764], ["O", 0.3436, 0.6553, 0.9659], ["P", 0.0258, 0.1558, 0.9543], ["P", 0.9472, 0.2796, 0.7397], ["P", 0.3081, 0.6742, 0.6464], ["Ge", 0.6752, 0.7733, 0.9286], ["P", 0.6449, 0.7957, 0.6002], ["O", 0.8274, 0.5011, 0.7062], ["N", 0.6229, 0.7783, 0.9627], ["Ge", 0.4181, 0.3652, 0.5946], ["O", 0.0063, 0.7358, 0.928], ["P", 0.7387, 0.3835, 0.7268], ["O", 0.5084, 0.0472, 0.9645], ["P", 0.0677, 0.6975, 0.6511], ["P", 0.4681, 0.6444, 0.9557], ["P", 0.055, 0.0273, 0.8681], ["P", 0.4704, 0.2721, 0.6442], ["P", 0.196, 0.0134, 0.9543], ["O", 0.9629, 0.6695, 0.6725], ["N", 0.9645, 0.8191, 0.7263], ["O", 0.1178, 0.8372, 0.5779], ["N", 0.8094, 0.2786, 0.7242], ["O", 0.4113, 0.403, 0.7126], ["O", 0.6545, 0.8555, 0.6658], ["O", 0.6419, 0.683, 0.6152], ["O", 0.8802, 0.8992, 0.6881], ["N", 0.9814, 0.0413, 0.8001], ["O", 0.5501, 0.0608, 0.5761], ["O", 0.3489, 0.6095, 0.5736], ["Ge", 0.9468, 0.0393, 0.7675], ["O", 0.4802, 0.6565, 0.926], ["O", 0.198, 0.5723, 0.7869], ["O", 0.0192, 0.1469, 0.9238], ["N", 0.062, 0.9304, 0.7331], ["O", 0.9917, 0.3506, 0.808], ["O", 0.0221, 0.5203, 0.5765], ["O", 0.8023, 0.8832, 0.7538], ["O", 0.3545, 0.9286, 0.7357], ["O", 0.3244, 0.1588, 0.7314], ["O", 0.0044, 0.6416, 0.7438], ["O", 0.6499, 0.796, 0.5712], ["P", 0.7992, 0.7494, 0.7446], ["O", 0.3728, 0.1107, 0.6404], ["P", 0.1014, 0.8654, 0.9082], ["O", 0.6897, 0.3218, 0.5746], ["P", 0.3107, 0.7843, 0.7224], ["N", 0.0561, 0.0317, 0.964], ["O", 0.1058, 0.8876, 0.8016], ["O", 0.7199, 0.653, 0.9174], ["O", 0.8117, 0.1796, 0.5745], ["N", 0.0181, 0.0022, 0.5718], ["P", 0.8901, 0.5722, 0.7651], ["Ge", 0.34, 0.9727, 0.6627], ["Ge", 0.0663, 0.529, 0.6078], ["O", 0.6851, 0.6497, 0.7289], ["O", 0.5063, 0.8095, 0.6052], ["O", 0.0831, 0.146, 0.6119], ["N", 0.3643, 0.5766, 0.6542], ["O", 0.2015, 0.1341, 0.866], ["N", 0.4101, 0.3571, 0.6574], ["N", 0.9085, 0.0718, 0.6521], ["P", 0.3621, 0.7288, 0.5906], ["O", 0.143, 0.3004, 0.9628], ["N", 0.9991, 0.2423, 0.714], ["P", 0.8588, 0.2186, 0.6982], ["O", 0.6114, 0.3087, 0.9677], ["P", 0.9176, 0.0137, 0.9052], ["P", 0.2216, 0.5276, 0.7592], ["P", 0.686, 0.1888, 0.5855], ["O", 0.8592, 0.7298, 0.5734], ["O", 0.9509, 0.0878, 0.8778], ["O", 0.8181, 0.4884, 0.9308]]}, "definitions": "The barrier for holes is the channel's valence edge less the insulator's, and that for electrons is the insulator's conduction edge less the channel's. By our own rule, the glass's valence edge passes over one filled level for every 20 anions, which in oxides usually puts it 0.2 to 0.7 eV under the highest, and with nitrogen can put it further. Its conduction edge passes over up to as many empty levels that are spread over fewer than ten atoms.", "run_times": ["r²SCAN and HSE06 on the channel's crystal (4 atoms): 11 s on 16 vCPUs (Intel Xeon).", "melt, quench and vibrations of the glass with PET-MAD, 6 runs (113 atoms): 1,249 to 2,688 s each on 4 vCPUs (AMD EPYC, Intel Xeon).", "r²SCAN relaxation of the glass in the DFT code, 5 runs (113 atoms): 435 to 927 s each on 16 vCPUs (Intel Xeon).", "levels of the glass in the DFT code, once with HSE06 and twice with dielectric-dependent PBE0, 5 runs (113 atoms): 365 to 473 s each on 16 vCPUs (Intel Xeon).", "r²SCAN relaxation of the glass in the DFT code, with no result: 981 s on 16 vCPUs (Intel Xeon).", "melt and quench of the insulator on the channel with PET-MAD, 10 runs (298 atoms): 771 to 2,340 s each on 16 vCPUs (AMD EPYC, Intel Xeon).", "r²SCAN relaxation of the stack in the DFT code, 10 runs (388 atoms): 899 to 1,591 s each on 16 vCPUs (Intel Xeon)."]}